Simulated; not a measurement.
{"formula": "Mg3Pd4Ga4", "space_group": "Immm", "property": "optical response and colour of a metal", "method": {"name": "r²SCAN", "program": "dft", "known_error": "In our tests on 21 metals, its reflectance near 633 nm missed the measured one by 4 percentage points in the median, but by 19 to 28 in copper, TiN and AuAl₂, and in an earlier test by 38 in VN."}, "notes": ["The spectrum is that of independent particles, without local fields or spin–orbit coupling. The free electrons' damping isn't calculated, but taken as 0.1 eV. The transitions between bands are smeared by 0.1 eV, and their lifetimes, which would smooth peaks and dips, are left out.", "A reflectance is a flat surface's at normal incidence, and the colour is that of its mirror reflection in daylight. They and ε are means over polarisations. The film is free-standing and has that mean ε, and the sunlight is AM1.5G. The sphere is far smaller than the wavelength, and a value for a range is a mean over photon energy.", "The lowest plasmon is taken as the first energy at which ε₁ rises through zero with an ε₂ under 2, or under 5 if that zero is sharp. The strongest peak of energy loss can lie far higher. Over 8 eV ε₁ often grazes zero, so the plasmon can be many eV wide, and another zero could have counted. Its energy hasn't been tested against measurement."], "structure": {"cell": {"a": 3.172, "b": 7.9, "c": 14.67}, "sites": [["Mg", "2a", 0, 0, 0], ["Mg", "4j", 0.5, 0, 0.3982], ["Pd", "4h", 0, 0.2121, 0.5], ["Pd", "4i", 0, 0, 0.2467], ["Ga", "8l", 0, 0.2991, 0.3354]], "relaxed_in": "r²SCAN", "starting_structure": "a calculated one from the Alexandria database"}, "values": {"unscreened_plasma_energy_of_free_electrons_eV": 5.27, "least_unscreened_plasma_energy_over_polarisations_eV": 4.82, "polarisation_of_plasmon_and_onset": "along c", "lowest_plasmon_eV": 13.26, "interband_onset_eV": null, "reflectance_percent": {"450 nm": 62, "550 nm": 73, "633 nm": 74, "650 nm": 74}, "permittivity_at_633_nm": {"ε1": -16, "ε2": 17}, "interband_ε2": {"0.5 eV": 107, "0.75 eV": 78, "1 eV": 53, "1.25 eV": 40, "1.5 eV": 23, "2 eV": 16, "3 eV": 8.4, "5 eV": 5.3}, "plasmonic_quality_−ε1/ε2_at_633_nm": 0.98, "colour_CIELAB": {"L*": 88, "a*": -1, "b*": 8, "C*": 8}, "sunlight_absorbed_by_an_opaque_piece_percent": 25, "daylight_through_a_10_nm_film_percent": 28, "width_of_hyperbolic_range_eV": 0.0, "absorption_of_a_small_sphere_in_water_um2_per_um3": {"400 to 700 nm": 20, "700 to 1350 nm": 2.8}, "mean_interband_ε2_from_800_to_2500_nm": 57}, "ground_state": {"method": "r²SCAN", "program": "dft", "energy_above_hull_meV_per_atom": 78, "magnetic_order": "none"}, "notes_on_the_results": {"notes": ["The free electrons' plasma energy is 5.27 eV (5.2 along a, 4.8 along b and 5.8 along c). The plasmon is given for light polarised along c, where the crystal conducts best. With the transitions between bands, the lowest plasmon lies at 13.26 eV, where that polarisation's ε₁ rises through zero and ε₂, with the free electrons' part, is 1.0.", "For light polarised along c, the ε₂ of the transitions between bands is already over 1 at 0.3 eV, the lowest energy that is looked at, so no onset is given. A clear window, in which it stays under 1 just above the plasmon, is looked for only where the plasmon lies under 5 eV.", "At 633 nm, depending on the polarisation, it reflects 74% along a, 72% along b and 74% along c, a contrast of 2 points.", "The absorption of a small sphere of it in water has no strong, clear peak between 0.5 and 5 eV, but rises to 96 μm² per μm³ by 5 eV. The sphere's plasmon needs ε₁ near −3.5 and a small ε₂."]}, "run_times": {"this_property": ["r²SCAN single point with independent-particle optics (11 atoms, 320 k-points, 160-point k-mesh for the optics, 154 bands, k·p interpolation between the k-points): 2.1 min on 4 vCPUs (AMD EPYC)."]}}